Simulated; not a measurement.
{"formula": "LaPdZn3", "space_group": "Cmcm", "property": "optical response and colour of a metal", "method": {"name": "r²SCAN", "program": "dft", "known_error": "In our tests on 21 metals, its reflectance near 633 nm missed the measured one by 4 percentage points in the median, but by 19 to 28 in copper, TiN and AuAl₂, and in an earlier test by 38 in VN."}, "notes": ["The spectrum is that of independent particles, without local fields or spin–orbit coupling. The free electrons' damping isn't calculated, but taken as 0.1 eV. The transitions between bands are smeared by 0.1 eV, and their lifetimes, which would smooth peaks and dips, are left out.", "A reflectance is a flat surface's at normal incidence, and the colour is that of its mirror reflection in daylight. They and ε are means over polarisations. The film is free-standing and has that mean ε, and the sunlight is AM1.5G. The sphere is far smaller than the wavelength, and a value for a range is a mean over photon energy.", "r²SCAN misplaces the f levels of La, so the transitions from or to them are unreliable.", "The lowest plasmon is taken as the first energy at which ε₁ rises through zero with an ε₂ under 2, or under 5 if that zero is sharp. The strongest peak of energy loss can lie far higher. Over 8 eV ε₁ often grazes zero, so the plasmon can be many eV wide, and another zero could have counted. Its energy hasn't been tested against measurement."], "caution": "The crystal's structure or ground state is in some doubt; see the notes after the results.", "values": {"unscreened_plasma_energy_of_free_electrons_eV": 3.61, "least_unscreened_plasma_energy_over_polarisations_eV": 2.82, "polarisation_of_plasmon_and_onset": "along c", "lowest_plasmon_eV": 11.08, "interband_onset_eV": null, "reflectance_percent": {"450 nm": 59, "550 nm": 66, "633 nm": 65, "650 nm": 65}, "permittivity_at_633_nm": {"ε1": -11, "ε2": 20}, "interband_ε2": {"0.5 eV": 83, "0.75 eV": 73, "1 eV": 59, "1.25 eV": 38, "1.5 eV": 27, "2 eV": 19, "3 eV": 6.9, "5 eV": 6.3}, "plasmonic_quality_−ε1/ε2_at_633_nm": 0.55, "colour_CIELAB": {"L*": 84, "a*": 0, "b*": 6, "C*": 6}, "sunlight_absorbed_by_an_opaque_piece_percent": 33, "daylight_through_a_10_nm_film_percent": 27, "width_of_hyperbolic_range_eV": 0.0, "absorption_of_a_small_sphere_in_water_um2_per_um3": {"400 to 700 nm": 23, "700 to 1350 nm": 4.1}, "mean_interband_ε2_from_800_to_2500_nm": 55}, "structure": {"cell": {"a": 5.707, "b": 10.048, "c": 6.784}, "sites": [["La", "4c", 0, 0.2385, 0.25], ["Pd", "4c", 0, 0.6384, 0.25], ["Zn", "4c", 0, 0.8882, 0.25], ["Zn", "8e", 0.2697, 0, 0]], "relaxed_in": "r²SCAN", "starting_structure": "a calculated one from the Alexandria database"}, "ground_state": {"method": "r²SCAN", "program": "dft", "energy_above_hull_meV_per_atom": 26, "magnetic_order": "none"}, "notes_on_the_results": {"notes": ["The free electrons' plasma energy is 3.61 eV (3.5 along a, 2.8 along b and 4.4 along c). The plasmon is given for light polarised along c, where the crystal conducts best. That polarisation's ε₁ first rises through zero at 3.11 eV, but with an ε₂ of 4.8 that is too damped to count as a plasmon. With such a loss a zero counts only if its width is under a fifth of its energy, and this one's width is 0.92 eV. The lowest zero that is sharp, or has little loss, is the plasmon at 11.08 eV.", "Up to 8 eV, the mean ε₂ of the transitions between bands has a local peak of 9.3 at 3.9 eV. For light polarised along c, the ε₂ of the transitions between bands is already over 1 at 0.3 eV, the lowest energy that is looked at, so no onset is given. A clear window, in which it stays under 1 just above the plasmon, is looked for only where the plasmon lies under 5 eV.", "At 633 nm, depending on the polarisation, it reflects 69% along a, 66% along b and 61% along c, a contrast of 9 points by the unrounded values.", "Between 0.5 and 5 eV, a small sphere of it in water absorbs with its most prominent peak at 3.20 eV, where its cross-section for each volume is 45 μm² per μm³ and ε is −4.4 + 6.4i for the polarisation that absorbs most. By 5 eV that cross-section has risen further, to 82. The sphere's plasmon needs ε₁ near −3.5 and a small ε₂.", "From 3.12 eV to 4.13 eV, ε₁ is negative for one polarisation and positive for another, and that is the widest of several such stretches. But to count as hyperbolic it has to be larger in size than ε₂ in both, and no such range is 0.05 eV wide. Within that stretch it comes nearest at 3.33 eV, where ε is −1.7 + 8.0i along a, −3.2 + 6.0i along b and 2.7 + 5.0i along c.", "The remaining notes are on the crystal's structure and ground state.", "The crystal's relaxation moved far from the starting structure."]}, "run_times": {"this_property": ["r²SCAN single point with independent-particle optics (10 atoms, 384 k-points, 158 bands, k·p interpolation between the k-points): 3.4 min on 4 vCPUs (AMD EPYC)."]}}